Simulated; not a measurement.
{"formula": "CaCuAs", "space_group": "P6_3/mmc", "property": "Seebeck coefficient against doping and temperature", "of": {"carriers": "electrons"}, "method": {"name": "Boltzmann equation at a constant relaxation time, on HSE06's bands with spin–orbit coupling, as our own script fitted them to its levels and r²SCAN's", "program": "The DFT code and BoltzTraP2 26.3.1", "known_error": "In our tests on five undoped semimetals at 300 K, it had the wrong sign in two, and missed the measured coefficients by 8 to 79 μV/K, while it gave another, Fe₂VAl, a false gap of about 1 eV. In later tests with the DFT code on ScAs and WSi₂, whose bands overlap by over 1 eV, it had the right signs, and missed their small coefficients by up to 7 μV/K. In our tests on 16 doped crystals with gaps under 1 eV in r²SCAN, it missed 66 measured coefficients by 20 μV/K in the median, and nine in ten by under 70."}, "notes": ["BoltzTraP2 interpolated the bands from 220 k-points that symmetry leaves distinct, and misses further points near the edges by about 4 meV.", "The undoped values hang on the gap, and the coefficient above all on the assumption that electrons and holes have the same relaxation time. At 300 K they hold only for a perfect crystal, since a real one's defects can outnumber so few carriers. At 300 K the coefficient can be tens of μV/K off, since the sums count no state over 18 kT from the Fermi level.", "Each mass is that of one parabolic band with as many electrons and the same conductivity or Seebeck coefficient. Those are of the electrons alone, and count the undoped crystal's own among them.", "The values without an axis are for grains of all orientations side by side.", "While one sign of carrier conducts, the coefficient depends on how the relaxation time changes with energy, and not on its length. The second set of values has scattering in proportion to the density of states, which in doped crystals missed measurements by more, nearly always falling short, and sometimes had the wrong sign.", "Doping only moves the Fermi level in the static crystal's bands, which is crude at 10²¹ per cm³. Phonon drag and polarons are left out, and whether the crystal can be so doped or so heated isn't calculated."], "caution": "Some of these results are doubtful; see the notes after them.", "values": {"net_doping_per_cm3": [1e+18, 1e+19, 1e+20, 1e+21], "seebeck_coefficient_microvolt_per_K": {"300 K": [-616, -418, -226, -81], "600 K": [-214, -506, -322, -152], "900 K": [104, -192, -374, -199]}, "seebeck_coefficient_with_scattering_by_density_of_states_microvolt_per_K": {"300 K": [-564, -368, -179, -36], "600 K": [403, -161, -254, -90], "900 K": [256, 286, -131, -140]}, "seebeck_coefficient_by_axis_microvolt_per_K": {"a": {"300 K": [-611, -414, -223, -86], "600 K": [-72, -504, -328, -160], "900 K": [179, -90, -378, -207]}, "c": {"300 K": [-623, -424, -229, -74], "600 K": [-542, -509, -316, -142], "900 K": [-240, -436, -370, -187]}}, "conductivity_over_relaxation_time_1e18_per_ohm_m_s": {"300 K": [0.04, 0.4, 4.0, 37], "600 K": [0.075, 0.38, 3.7, 35], "900 K": [0.73, 0.68, 3.5, 34]}, "conductivity_over_relaxation_time_by_axis_1e18_per_ohm_m_s": {"a": {"300 K": [0.034, 0.34, 3.4, 31], "600 K": [0.079, 0.33, 3.2, 31], "900 K": [0.9, 0.72, 3.1, 30]}, "c": {"300 K": [0.052, 0.52, 5.3, 48], "600 K": [0.068, 0.49, 4.9, 44], "900 K": [0.4, 0.61, 4.4, 41]}}, "undoped_seebeck_coefficient_microvolt_per_K": {"300 K": 440, "600 K": 197, "900 K": 133}, "undoped_seebeck_coefficient_with_scattering_by_density_of_states_microvolt_per_K": {"300 K": 753, "600 K": 365, "900 K": 250}, "undoped_seebeck_coefficient_by_axis_microvolt_per_K": {"a": {"300 K": 569, "600 K": 284, "900 K": 200}, "c": {"300 K": -277, "600 K": -229, "900 K": -201}}, "undoped_conductivity_over_relaxation_time_1e18_per_ohm_m_s": {"300 K": 0.00033, "600 K": 0.088, "900 K": 0.77}, "undoped_conductivity_over_relaxation_time_by_axis_1e18_per_ohm_m_s": {"a": {"300 K": 0.00042, "600 K": 0.11, "900 K": 0.96}, "c": {"300 K": 0.00015, "600 K": 0.045, "900 K": 0.39}}, "undoped_carriers_of_each_sign_per_cm3": {"300 K": 1600000000000000.0, "600 K": 5.1e+17, "900 K": 5e+18}, "fermi_level_above_the_conduction_band_bottom_eV": {"300 K": [-0.12, -0.06, 0.01, 0.13], "600 K": [-0.29, -0.18, -0.05, 0.11], "900 K": [-0.37, -0.31, -0.14, 0.07]}, "conductivity_mass_in_electron_masses": {"300 K": [0.7, 0.7, 0.7, 0.77], "600 K": [0.75, 0.75, 0.75, 0.8], "900 K": [0.8, 0.8, 0.8, 0.84]}, "seebeck_mass_in_electron_masses": {"300 K": [2.6, 2.6, 2.6, 2.8], "600 K": [2.8, 2.8, 2.8, 3.1], "900 K": [3.0, 3.0, 3.0, 3.2]}, "highest_power_factor_over_relaxation_time_1e10_W_per_m_K2_s": {"300 K": 25, "600 K": 82, "900 K": 130}, "doping_at_that_power_factor_per_cm3": {"300 K": 4e+20, "600 K": 1e+21, "900 K": 1e+21}, "seebeck_coefficient_at_that_power_factor_microvolt_per_K": {"300 K": -132, "600 K": -152, "900 K": -199}, "gap_of_these_bands_eV": 0.48}, "structure": {"cell": {"a": 4.158, "c": 7.945}, "sites": [["Ca", "2a", 0, 0, 0], ["Cu", "2c", "1/3", "2/3", 0.25], ["As", "2d", "1/3", "2/3", 0.75]], "relaxed_in": "r²SCAN", "starting_structure": "a calculated one from the Materials Project"}, "ground_state": {"method": "r²SCAN", "program": "dft", "energy_above_hull_meV_per_atom": 0, "magnetic_order": "none"}, "notes_on_the_results": {"notes": ["The bands are r²SCAN's, corrected by a fit to HSE06's own levels at 40 k-points. Near the edges the fit misses a point that is left out of it by about 6 meV, on average.", "The bands have a gap of 0.48 eV, against a gap of 0.08 eV in r²SCAN with spin–orbit coupling. HSE06 was made self-consistent on a thin k-mesh, which can widen a narrow gap by about 0.05 eV.", "Within 0.3 eV of their bottom, the conduction bands have minima at a point near k = (0.5, 0, 0.33) (6 valleys) and at M (3 valleys, 0.21 eV higher). Here k is in the reciprocal axes of the conventional cell. Valleys with a barrier of under 15 meV between them count as one.", "The undoped crystal's own electrons and holes change the coefficient by 10 μV/K or more up to 10¹⁹ per cm³ at 600 K and up to 10¹⁹ at 900 K, and the second set's often at heavier doping and lower temperature too. Those values, of which some even have their sign reversed, hang on the gap, and on giving electrons and holes the same relaxation time.", "The highest power factor is sought among the dopings of 10¹⁷ to 10²¹ per cm³ that give the coefficient the carriers' own sign, and leave the Fermi level within 0.5 eV of the gap. At 600 and 900 K it is still rising at one of those limits.", "The remaining notes are on the crystal's structure and ground state.", "In r²SCAN, a gap as narrow as this crystal's is often half the real one, or less."]}, "run_times": {"this_property": ["r²SCAN+SOC single point with band energies, 3 runs (6 atoms, 196 k-points): from 11 s (bands at 36 k-points) to 18 s (bands at 117 k-points) on 16 vCPUs (AMD EPYC), summing to 45 s.", "r²SCAN+SOC single point with band energies, 4 runs (6 atoms, 196 k-points): from 12 s (bands at 3 k-points) to 22 s (bands at 8 k-points) on 4 vCPUs (AMD EPYC), summing to 68 s.", "Gaussian-process model of a hybrid's correction to the bands, 3 runs: 1 s each on 4 vCPUs (Intel Xeon), summing to 3 s.", "HSE06+SOC single point with band energies, 2 runs (6 atoms, 48 k-points, light settings): 68 s (bands at 14 k-points) and 85 s (bands at 18 k-points) on 16 vCPUs (AMD EPYC).", "BoltzTraP2, band interpolation and Boltzmann transport (6 atoms, 7 bands, 220 irreducible k-points): 23 s on 4 vCPUs (Intel Xeon).", "BoltzTraP2, band interpolation and search for valleys (6 atoms, 7 bands, 220 irreducible k-points): 18 s on 4 vCPUs (Intel Xeon).", "Together these used 60 vCPU-minutes."]}}